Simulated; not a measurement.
{"formula": "Co2AlGe", "space_group": "P4/mmm", "property": "magnetic ground state among collinear orders", "method": {"name": "r²SCAN", "program": "dft", "known_error": "On metals of V to Ni other than oxides and halides in our tests, it told rightly whether a magnet has a net moment or is an antiferromagnet in 82 of 96, made strong magnets' net moments 14% too large on average, and gave moments to 13 of 22 that have no magnetic order. Its competing phases and elements may have used any of our builds. Put on one zero, their energies agreed within 0.13 meV per atom in nine of ten, but about one magnetic run in fifty ended in another state."}, "notes": ["The moments are spins alone, and a site's is that within a sphere whose radius is about 0.4 of its atom's shortest bond.", "The polarisation is averaged over about 0.1 eV.", "Moments that are too large can reverse the polarisation's sign, as they do in iron.", "r²SCAN puts the magnetic metals Cr, Fe and Co too low in energy beside many of their compounds, so one that has been made can seem unstable, most of all where that element is among its competing phases.", "In our tests r²SCAN made most magnetic metals' net moments too large, a few by over half. A weak moment can be several times too large, and even a large one may not be real."], "caution": "Some of these results are doubtful; see the notes after them.", "structure": {"cell": {"a": 4.003, "c": 2.879}, "sites": [["Co", "2e", 0, 0.5, 0.5], ["Al", "1a", 0, 0, 0], ["Ge", "1c", 0.5, 0.5, 0]], "relaxed_in": "r²SCAN", "starting_structure": "a calculated one from the Alexandria database"}, "values": {"magnetic_order": "ferromagnetic", "kind_of_order_is_decided_in_this_method": true, "net_moment_μB_per_formula_unit": 1.34, "magnetisation_T": 0.34, "site_moments_μB": {"Co": 0.79, "Al": -0.04}, "spin_polarisation_at_fermi_level_percent": 41, "list_of_orders": [{"order": "parallel spins", "energy_meV_per_magnetic_atom": 0}, {"order": "spins opposed in none of the Co–Co pairs at 2.83 Å, half at 2.88 Å and none at 4.00 Å", "energy_meV_per_magnetic_atom": 38}, {"order": "spins opposed in half of the Co–Co pairs at 2.83 Å, none at 2.88 Å and all at 4.00 Å", "energy_meV_per_magnetic_atom": 63}, {"order": "spins opposed in none of the Co–Co pairs at 2.83 Å, all at 2.88 Å and none at 4.00 Å", "energy_meV_per_magnetic_atom": 64}, {"order": "spins opposed in all of the Co–Co pairs at 2.83 Å, none at 2.88 Å and none at 4.00 Å", "energy_meV_per_magnetic_atom": 145}]}, "ground_state": {"method": "r²SCAN", "program": "dft", "energy_above_hull_meV_per_atom": 58}, "notes_on_the_results": {"notes": ["By their coarse meshes of k-points, the list's energies can be several meV off.", "This is the lowest state found from 16 collinear starts. The list's distances and energies, per Co, are from rougher runs with fewer k-points, on the structure relaxed from parallel spins. With the two compared states relaxed and with the full k-points, the best other state of short period (spins opposed in half of the pairs at 2.83 Å, none at 2.88 Å and all at 4.00 Å) lies 54 meV per Co higher. An order that turns over less often, as with two layers up and two down, or unevenly, as with one spin in four, lies closer to parallel spins, at +38 meV per Co in the rougher runs, but isn't counted as the best other state. The list leaves out further states, from +80 up."]}}